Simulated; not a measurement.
{"pair": "Re–Au", "atomic_numbers": [75, 79], "series": ["Short-range repulsion between Re and another atom", "Short-range repulsion between Au and another atom"], "about": "The energy of two neutral atoms as they're pushed together, over that of the separate atoms in the same method. It sets how an ion scatters and slows in plasma etching, sputtering and implantation. Each value is that of the lowest electronic state found with the nuclei at rest. A real collision can be too fast to stay in that state, and can eject electrons, and in a solid the neighbours change the last few eV.", "method": "All-electron calculations in PySCF, spin-unrestricted, with scalar relativity (spin-free X2C), Gaussian nuclei, density fitting and no spin–orbit coupling. The basis is Dyall's uncontracted all-electron triple-zeta one, to which we added even-tempered diffuse functions, and d and f functions in its gaps. It has no counterpoise correction. Of the functionals, r²SCAN is the main one, and only ωB97M-V has a term for dispersion.", "search": "At each distance r²SCAN searched the spins and the numbers of filled σ, π, δ and φ orbitals, in the like double-zeta basis, with real orbitals and the symmetry C2v. It moved one electron at a time, tried the neighbouring distances' configurations and orbitals, and tried opposite spins on the two atoms. The other methods ranked up to twelve of its configurations within 2 eV of its lowest, in that basis. Its own lowest few and each of theirs were then run in the triple-zeta basis, where each method gives its lowest. They all start from r²SCAN's orbitals, so they can miss a state that it puts higher or lacks, as where Hartree–Fock would part the two spins further, or slide into another of the same symmetry. No solution's stability was tested, so one may be a saddle point, and too high. For each free atom, up to eight within 2 eV were run in every method. A d-block atom was also run from every high-spin filling of its s and d orbitals, and of their hybrids. Under about 100 eV, Hartree–Fock then made a like search of its own for the pair, and gives the lower of its two results. MP2 and CCSD(T) weren't run on that search's states.", "correlated_methods": "CCSD(T) is unrestricted MP2 in the triple-zeta basis, plus the difference between CCSD(T) and MP2 in the double-zeta one, without its highest empty orbitals. For the pair it's the lowest over the configurations that are lowest in r²SCAN, ωB97M-V or MP2. A run with an amplitude over 0.6 has broken down, and isn't counted, for the pair or for an atom. CCSD(T) also needs the same Hartree–Fock determinant in both bases. So under 100 eV it isn't given where a jump in the difference between their MP2 correlation energies suggests otherwise, as at about 0.2% of points. MP2 and CCSD(T) correlate the outer 18 of the 154 electrons, and are given only at distances where a gap still lies between those and the rest. In MP2 tests of four heavy pairs that freeze shallow shells, that raised the repulsion by up to 4% at 20 to 110 eV, and by up to 16% at a few eV.", "formulas": "ZBL, Kr–C and Molière aren't calculations of this pair. They're the general screened Coulomb formulas that simulators of sputtering and implantation use, with the last two on Firsov's screening length, as in SDTrimSP's manual (Mutzke et al., report IPP 2019-02).", "numerical_checks": "A sample of 89 pairs was searched again, about twice as widely. Atoms with open d shells are the hardest to search, and there is one such atom in 39 of those pairs, and two in 14. Of the sample's 1845 distances, the second search was over 0.05 eV lower at 5 (at worst by 0.08 eV, for Mg–La at 2.2 Å, or 4% of its energy of 2.11 eV), and the first at 4 (at worst by 0.12 eV, for Br–Zr at 2 Å, or 7.1% of its energy of -1.67 eV). At 24 test geometries of 12 pairs, a much finer grid, exact integrals on the same density, and dropping fewer nearly dependent functions each moved r²SCAN's repulsion by at most 0.004 eV, and at most 0.7%.", "lab_check": "This sort of pair hasn't been checked against measurements, which we have only for pairs of noble gases. Pairs of noble gases missed our check against 26 curves of 14 pairs, which were fitted to the scattering of fast beams between 1954 and 1974, and mostly come from one review (Leonas, Sov. Phys. Usp. 15, 266 (1973)). At the middles of those curves, from 0.4 to 78 eV, r²SCAN's closest approach is off by a mean 5.4% (the mark was 5%, the signed mean is +3.7% and the worst 13%), CCSD(T)'s by 5.4% and the ZBL formula's by 9.7%. In its changes between pairs, of a mean 0.61 Å, r²SCAN is off by 21% (the mark was a third), with the right sign in 219 of the 222 over 0.1 Å.", "doubts": ["All the methods lack spin–orbit coupling, which is strong in Re. In rough tests of six pairs with W, Pt, Pb or Bi (smeared r²SCAN without spin, in the double-zeta basis), it raised the repulsion by 8 to 48% at 2 to 5 eV, and moved it by up to 5% near 35 eV, and by at most 0.6% over 200 eV. So the last few eV are probably too low, and the free atom's spin needn't be the real one's.", "Some of these results are doubtful; see the notes after them."], "free_atoms_in_r²SCAN": {"Re": {"spin": 5, "highest_filled_level_eV": -4.91}, "Au": {"spin": 1, "highest_filled_level_eV": -6.33}}, "energies_eV": [{"distance_Å": 0.45, "r²SCAN": 7782.3, "LDA": 7763.0, "PBE0": 7776.5, "ωB97M-V": 7780.9, "Hartree–Fock": 7787.4, "MP2": 7781.0, "CCSD(T)": 7782.3, "ZBL": 9068.4, "Kr–C": 7410.0, "Molière": 9523.6}, {"distance_Å": 0.5, "r²SCAN": 5438.6, "LDA": 5423.0, "PBE0": 5434.3, "ωB97M-V": 5437.7, "Hartree–Fock": 5441.6, "MP2": 5439.1, "CCSD(T)": 5439.5, "ZBL": 6490.7, "Kr–C": 5215.8, "Molière": 6889.7}, {"distance_Å": 0.6, "r²SCAN": 2776.1, "LDA": 2765.9, "PBE0": 2773.8, "ωB97M-V": 2776.1, "Hartree–Fock": 2777.1, "ZBL": 3505.9, "Kr–C": 2726.4, "Molière": 3719.3}, {"distance_Å": 0.7, "r²SCAN": 1532.5, "LDA": 1525.0, "PBE0": 1531.2, "ωB97M-V": 1533.0, "Hartree–Fock": 1534.5, "ZBL": 1997.0, "Kr–C": 1502.1, "Molière": 2067.8}, {"distance_Å": 0.8, "r²SCAN": 882.5, "LDA": 876.8, "PBE0": 882.0, "ωB97M-V": 883.4, "Hartree–Fock": 885.6, "ZBL": 1184.1, "Kr–C": 858.3, "Molière": 1174.0}, {"distance_Å": 0.9, "r²SCAN": 523.6, "LDA": 519.2, "PBE0": 523.5, "ωB97M-V": 524.7, "Hartree–Fock": 527.0, "ZBL": 725.3, "Kr–C": 503.2, "Molière": 677.2}, {"distance_Å": 1.0, "r²SCAN": 318.3, "LDA": 314.8, "PBE0": 318.4, "ωB97M-V": 319.4, "Hartree–Fock": 321.8, "MP2": 320.8, "CCSD(T)": 321.2, "ZBL": 456.8, "Kr–C": 300.5, "Molière": 395.5}, {"distance_Å": 1.1, "r²SCAN": 197.1, "LDA": 194.1, "PBE0": 197.4, "ωB97M-V": 198.2, "Hartree–Fock": 200.8, "MP2": 199.3, "CCSD(T)": 199.8, "ZBL": 294.9, "Kr–C": 182.0, "Molière": 233.3}, {"distance_Å": 1.2, "r²SCAN": 123.7, "LDA": 120.6, "PBE0": 123.8, "ωB97M-V": 124.5, "Hartree–Fock": 127.8, "MP2": 125.3, "CCSD(T)": 125.9, "ZBL": 194.6, "Kr–C": 111.4, "Molière": 138.8}, {"distance_Å": 1.3, "r²SCAN": 78.2, "LDA": 75.36, "PBE0": 78.46, "ωB97M-V": 79.08, "Hartree–Fock": 82.94, "MP2": 79.38, "CCSD(T)": 80.17, "ZBL": 131.0, "Kr–C": 68.72, "Molière": 83.14}, {"distance_Å": 1.4, "r²SCAN": 49.79, "LDA": 46.93, "PBE0": 50.16, "ωB97M-V": 50.72, "Hartree–Fock": 54.98, "MP2": 50.49, "CCSD(T)": 51.31, "ZBL": 89.8, "Kr–C": 42.69, "Molière": 50.1}, {"distance_Å": 1.5, "r²SCAN": 31.69, "LDA": 29.11, "PBE0": 32.24, "ωB97M-V": 32.8, "Hartree–Fock": 37.2, "MP2": 32.23, "CCSD(T)": 33.13, "ZBL": 62.54, "Kr–C": 26.67, "Molière": 30.34}, {"distance_Å": 1.6, "r²SCAN": 19.65, "LDA": 17.85, "PBE0": 20.5, "ωB97M-V": 21.35, "Hartree–Fock": 25.1, "MP2": 20.64, "CCSD(T)": 21.64, "ZBL": 44.18, "Kr–C": 16.74, "Molière": 18.46}, {"distance_Å": 1.8, "r²SCAN": 6.699, "LDA": 5.147, "PBE0": 7.473, "ωB97M-V": 8.072, "Hartree–Fock": 10.76, "MP2": 7.725, "CCSD(T)": 8.171, "ZBL": 22.84, "Kr–C": 6.675, "Molière": 6.91}, {"distance_Å": 2.0, "r²SCAN": 0.765, "LDA": -0.181, "PBE0": 1.555, "ωB97M-V": 2.198, "Hartree–Fock": 3.928, "MP2": 1.588, "CCSD(T)": 2.113, "ZBL": 12.26, "Kr–C": 2.695, "Molière": 2.619}, {"distance_Å": 2.2, "r²SCAN": -1.677, "LDA": -2.105, "PBE0": -0.963, "ωB97M-V": -0.219, "Hartree–Fock": 0.865, "MP2": -1.032, "CCSD(T)": -0.595, "ZBL": 6.76, "Kr–C": 1.099, "Molière": 1.003}, {"distance_Å": 2.4, "r²SCAN": -2.446, "LDA": -2.701, "PBE0": -1.816, "ωB97M-V": -1.146, "Hartree–Fock": -0.437, "MP2": -1.942, "CCSD(T)": -1.576, "ZBL": 3.803, "Kr–C": 0.452, "Molière": 0.387}], "closest_approach": {"about": "The turning point of a head-on collision with that energy in the centre-of-mass frame, by interpolating each method's energies.", "values": [{"energy_eV": 1, "distance_Å": {"r²SCAN": 1.987, "LDA": 1.935, "PBE0": 2.031, "ωB97M-V": 2.077, "Hartree–Fock": 2.187, "MP2": 2.032, "CCSD(T)": 2.062, "ZBL": 2.883, "Kr–C": 2.221, "Molière": 2.201}, "formulas'_errors_in_%_of_r²SCAN's_distance": {"ZBL": 45.1, "Kr–C": 11.8, "Molière": 10.7}, "of_the_methods_but_Hartree–Fock": {"spread_in_%_of_r²SCAN's_distance": 7.1, "against_ZBL": "all stop the atoms closer together"}}, {"energy_eV": 3, "distance_Å": {"r²SCAN": 1.903, "LDA": 1.86, "PBE0": 1.933, "ωB97M-V": 1.96, "Hartree–Fock": 2.045, "MP2": 1.937, "CCSD(T)": 1.958, "ZBL": 2.484, "Kr–C": 1.976, "Molière": 1.972}, "formulas'_errors_in_%_of_r²SCAN's_distance": {"ZBL": 30.5, "Kr–C": 3.8, "Molière": 3.6}, "of_the_methods_but_Hartree–Fock": {"spread_in_%_of_r²SCAN's_distance": 5.2, "against_ZBL": "all stop the atoms closer together"}}, {"energy_eV": 10, "distance_Å": {"r²SCAN": 1.732, "LDA": 1.702, "PBE0": 1.747, "ωB97M-V": 1.759, "Hartree–Fock": 1.816, "MP2": 1.752, "CCSD(T)": 1.761, "ZBL": 2.068, "Kr–C": 1.712, "Molière": 1.724}, "formulas'_errors_in_%_of_r²SCAN's_distance": {"ZBL": 19.4, "Kr–C": -1.2, "Molière": -0.4}, "of_the_methods_but_Hartree–Fock": {"spread_in_%_of_r²SCAN's_distance": 3.4, "against_ZBL": "all stop the atoms closer together"}}, {"energy_eV": 30, "distance_Å": {"r²SCAN": 1.512, "LDA": 1.494, "PBE0": 1.516, "ωB97M-V": 1.521, "Hartree–Fock": 1.555, "MP2": 1.516, "CCSD(T)": 1.523, "ZBL": 1.716, "Kr–C": 1.475, "Molière": 1.502}, "formulas'_errors_in_%_of_r²SCAN's_distance": {"ZBL": 13.5, "Kr–C": -2.4, "Molière": -0.6}, "of_the_methods_but_Hartree–Fock": {"spread_in_%_of_r²SCAN's_distance": 2.0, "against_ZBL": "all stop the atoms closer together"}}, {"energy_eV": 100, "distance_Å": {"r²SCAN": 1.246, "LDA": 1.24, "PBE0": 1.247, "ωB97M-V": 1.248, "Hartree–Fock": 1.256, "MP2": 1.249, "CCSD(T)": 1.251, "ZBL": 1.371, "Kr–C": 1.222, "Molière": 1.264}, "formulas'_errors_in_%_of_r²SCAN's_distance": {"ZBL": 10.0, "Kr–C": -1.9, "Molière": 1.4}, "of_the_methods_but_Hartree–Fock": {"spread_in_%_of_r²SCAN's_distance": 0.9, "against_ZBL": "all stop the atoms closer together"}}, {"energy_eV": 300, "distance_Å": {"r²SCAN": 1.012, "LDA": 1.01, "PBE0": 1.012, "ωB97M-V": 1.013, "Hartree–Fock": 1.015, "MP2": 1.014, "CCSD(T)": 1.015, "ZBL": 1.096, "Kr–C": 1.0, "Molière": 1.052}, "formulas'_errors_in_%_of_r²SCAN's_distance": {"ZBL": 8.3, "Kr–C": -1.2, "Molière": 4.0}, "of_the_methods_but_Hartree–Fock": {"spread_in_%_of_r²SCAN's_distance": 0.5, "against_ZBL": "all stop the atoms closer together"}}, {"energy_eV": 1000, "distance_Å": {"r²SCAN": 0.777, "LDA": 0.776, "PBE0": 0.777, "ωB97M-V": 0.777, "Hartree–Fock": 0.777, "ZBL": 0.834, "Kr–C": 0.772, "Molière": 0.829}, "formulas'_errors_in_%_of_r²SCAN's_distance": {"ZBL": 7.3, "Kr–C": -0.6, "Molière": 6.7}, "of_the_methods_but_Hartree–Fock": {"spread_in_%_of_r²SCAN's_distance": 0.2, "against_ZBL": "all stop the atoms closer together"}}, {"energy_eV": 3000, "distance_Å": {"r²SCAN": 0.588, "LDA": 0.587, "PBE0": 0.588, "ωB97M-V": 0.588, "Hartree–Fock": 0.588, "ZBL": 0.627, "Kr–C": 0.585, "Molière": 0.636}, "formulas'_errors_in_%_of_r²SCAN's_distance": {"ZBL": 6.7, "Kr–C": -0.5, "Molière": 8.2}, "of_the_methods_but_Hartree–Fock": {"spread_in_%_of_r²SCAN's_distance": 0.1, "against_ZBL": "all stop the atoms closer together"}}]}, "momentum_transfer_cross_section": {"about": "The classical scattering integral of 1 − cos θ over the impact area, at that energy in the centre-of-mass frame, by our own quadrature. A calculated curve counts only where it's positive, so the pair's attraction is left out. The nuclear stopping is the energy that the moving atom loses to one at rest, integrated over the impact area, and so is that area times half its loss in a head-on collision. It's for the elements' mean masses, and leaves out electronic stopping.", "values": [{"energy_eV": 100, "area_Å²": {"r²SCAN": 5.53, "LDA": 5.45, "PBE0": 5.53, "ωB97M-V": 5.54, "Hartree–Fock": 5.66, "MP2": 5.54, "CCSD(T)": 5.57, "ZBL": 6.73, "Kr–C": 5.24, "Molière": 5.54}, "formulas'_errors_in_%_of_r²SCAN's_area": {"ZBL": 21.8, "Kr–C": -5.2, "Molière": 0.2}, "nuclear_stopping": {"Re on Au": {"energy_in_the_laboratory_eV": 195, "eV_Å²": {"r²SCAN": 537.0, "ZBL": 654.0}}, "Au on Re": {"energy_in_the_laboratory_eV": 206, "eV_Å²": {"r²SCAN": 568.0, "ZBL": 692.0}}}}, {"energy_eV": 300, "area_Å²": {"r²SCAN": 3.71, "LDA": 3.69, "PBE0": 3.71, "ωB97M-V": 3.71, "Hartree–Fock": 3.73, "MP2": 3.72, "CCSD(T)": 3.72, "ZBL": 4.36, "Kr–C": 3.59, "Molière": 3.92}, "formulas'_errors_in_%_of_r²SCAN's_area": {"ZBL": 17.6, "Kr–C": -3.3, "Molière": 5.6}, "nuclear_stopping": {"Re on Au": {"energy_in_the_laboratory_eV": 584, "eV_Å²": {"r²SCAN": 1080.0, "ZBL": 1270.0}}, "Au on Re": {"energy_in_the_laboratory_eV": 617, "eV_Å²": {"r²SCAN": 1140.0, "ZBL": 1350.0}}}}, {"energy_eV": 1000, "area_Å²": {"r²SCAN": 2.24, "LDA": 2.23, "PBE0": 2.24, "ωB97M-V": 2.24, "Hartree–Fock": 2.24, "ZBL": 2.58, "Kr–C": 2.2, "Molière": 2.5}, "formulas'_errors_in_%_of_r²SCAN's_area": {"ZBL": 15.4, "Kr–C": -1.6, "Molière": 11.8}, "nuclear_stopping": {"Re on Au": {"energy_in_the_laboratory_eV": 1945, "eV_Å²": {"r²SCAN": 2180.0, "ZBL": 2510.0}}, "Au on Re": {"energy_in_the_laboratory_eV": 2058, "eV_Å²": {"r²SCAN": 2300.0, "ZBL": 2660.0}}}}, {"energy_eV": 3000, "area_Å²": {"r²SCAN": 1.32, "LDA": 1.32, "PBE0": 1.32, "ωB97M-V": 1.32, "Hartree–Fock": 1.32, "ZBL": 1.51, "Kr–C": 1.31, "Molière": 1.53}, "formulas'_errors_in_%_of_r²SCAN's_area": {"ZBL": 14.3, "Kr–C": -0.9, "Molière": 16.4}, "nuclear_stopping": {"Re on Au": {"energy_in_the_laboratory_eV": 5836, "eV_Å²": {"r²SCAN": 3840.0, "ZBL": 4390.0}}, "Au on Re": {"energy_in_the_laboratory_eV": 6173, "eV_Å²": {"r²SCAN": 4070.0, "ZBL": 4650.0}}}}]}, "electronic_states": {"about": "In r²SCAN. The screening is the energy as a share of the bare nuclei's repulsion. The spin is the excess of electrons with one spin over those with the other, or 2S. Where S² is well over S(S + 1), the determinant mixes several spin states, and its spin needn't be the true ground state's. Other methods' spins are given where their lowest configuration's differs. A dipole is positive if the second atom's end is. The next configuration's energy is over the lowest's, and is given only where one that was run lies within 1 eV. It has to differ in its numbers of σ, π, δ or φ electrons, or of doubly filled orbitals.", "values": [{"distance_Å": 0.45, "screening": 0.041, "electrons": "50 σ, 64 π, 32 δ, 8 φ", "spin": 0, "S²": 0.0, "highest_filled_level_eV": -4.53, "dipole_D": -1.39, "starts_tried": 12}, {"distance_Å": 0.5, "screening": 0.0319, "electrons": "51 σ, 64 π, 31 δ, 8 φ", "spin": 2, "S²": 2.01, "highest_filled_level_eV": -3.35, "dipole_D": -1.69, "next_configuration_eV": 0.28, "starts_tried": 21}, {"distance_Å": 0.6, "screening": 0.0195, "electrons": "51 σ, 64 π, 31 δ, 8 φ", "spin": 2, "S²": 2.01, "highest_filled_level_eV": -3.88, "dipole_D": -3.23, "spin_in_other_methods": {"Hartree–Fock": 4}, "next_configuration_eV": 0.45, "starts_tried": 26}, {"distance_Å": 0.7, "screening": 0.0126, "electrons": "53 σ, 62 π, 31 δ, 8 φ", "spin": 4, "S²": 6.01, "highest_filled_level_eV": -4.97, "dipole_D": -2.22, "next_configuration_eV": 0.19, "starts_tried": 25}, {"distance_Å": 0.8, "screening": 0.00828, "electrons": "53 σ, 62 π, 31 δ, 8 φ", "spin": 4, "S²": 6.01, "highest_filled_level_eV": -5.04, "dipole_D": -1.4, "next_configuration_eV": 0.5, "starts_tried": 30}, {"distance_Å": 0.9, "screening": 0.00552, "electrons": "53 σ, 62 π, 31 δ, 8 φ", "spin": 4, "S²": 6.01, "highest_filled_level_eV": -5.04, "dipole_D": -1.08, "next_configuration_eV": 0.39, "starts_tried": 28}, {"distance_Å": 1.0, "screening": 0.00373, "electrons": "53 σ, 62 π, 31 δ, 8 φ", "spin": 4, "S²": 6.01, "highest_filled_level_eV": -5.18, "dipole_D": -1.11, "spin_in_other_methods": {"LDA": 2}, "next_configuration_eV": 0.3, "starts_tried": 22}, {"distance_Å": 1.1, "screening": 0.00254, "electrons": "53 σ, 62 π, 31 δ, 8 φ", "spin": 4, "S²": 6.01, "highest_filled_level_eV": -5.38, "dipole_D": -1.34, "spin_in_other_methods": {"LDA": 2, "ωB97M-V": 2, "CCSD(T)": 2}, "next_configuration_eV": 0.25, "starts_tried": 21}, {"distance_Å": 1.2, "screening": 0.00174, "electrons": "53 σ, 61 π, 32 δ, 8 φ", "spin": 2, "S²": 2.01, "highest_filled_level_eV": -4.52, "dipole_D": -0.15, "spin_in_other_methods": {"Hartree–Fock": 4}, "next_configuration_eV": 0.13, "starts_tried": 19}, {"distance_Å": 1.3, "screening": 0.00119, "electrons": "53 σ, 61 π, 32 δ, 8 φ", "spin": 2, "S²": 2.01, "highest_filled_level_eV": -4.3, "dipole_D": -0.4, "next_configuration_eV": 0.27, "starts_tried": 21}, {"distance_Å": 1.4, "screening": 0.000817, "electrons": "53 σ, 61 π, 32 δ, 8 φ", "spin": 2, "S²": 2.02, "highest_filled_level_eV": -4.15, "dipole_D": -0.62, "spin_in_other_methods": {"LDA": 0, "PBE0": 0, "ωB97M-V": 0, "MP2": 0, "CCSD(T)": 0}, "next_configuration_eV": 0.0, "starts_tried": 19}, {"distance_Å": 1.5, "screening": 0.000557, "electrons": "54 σ, 61 π, 31 δ, 8 φ", "spin": 2, "S²": 2.01, "highest_filled_level_eV": -4.21, "dipole_D": -0.12, "spin_in_other_methods": {"LDA": 0, "PBE0": 0, "ωB97M-V": 0, "Hartree–Fock": 4, "MP2": 0, "CCSD(T)": 0}, "next_configuration_eV": 0.01, "starts_tried": 20}, {"distance_Å": 1.6, "screening": 0.000369, "electrons": "53 σ, 62 π, 31 δ, 8 φ", "spin": 4, "S²": 6.02, "highest_filled_level_eV": -4.03, "dipole_D": -1.09, "spin_in_other_methods": {"LDA": 2, "Hartree–Fock": 6}, "next_configuration_eV": 0.3, "starts_tried": 22}, {"distance_Å": 1.8, "screening": 0.000141, "electrons": "54 σ, 62 π, 30 δ, 8 φ", "spin": 4, "S²": 6.08, "highest_filled_level_eV": -4.02, "dipole_D": 0.29, "spin_in_other_methods": {"Hartree–Fock": 6}, "next_configuration_eV": 0.04, "starts_tried": 21}, {"distance_Å": 2.0, "screening": 1.79e-05, "electrons": "54 σ, 62 π, 30 δ, 8 φ", "spin": 6, "S²": 12.04, "highest_filled_level_eV": -4.01, "dipole_D": -0.63, "spin_in_other_methods": {"LDA": 4, "ωB97M-V": 4}, "next_configuration_eV": 0.29, "starts_tried": 20}, {"distance_Å": 2.2, "screening": -4.32e-05, "electrons": "54 σ, 62 π, 30 δ, 8 φ", "spin": 6, "S²": 12.04, "highest_filled_level_eV": -4.43, "dipole_D": -1.12, "spin_in_other_methods": {"LDA": 4, "ωB97M-V": 4}, "next_configuration_eV": 0.56, "starts_tried": 19}, {"distance_Å": 2.4, "screening": -6.88e-05, "electrons": "54 σ, 62 π, 30 δ, 8 φ", "spin": 6, "S²": 12.03, "highest_filled_level_eV": -4.71, "dipole_D": -1.69, "next_configuration_eV": 0.7, "starts_tried": 18}]}, "convergence_with_the_basis": [{"distance_Å": 0.6, "r²SCAN_eV": {"double_zeta": 2809.3, "triple_zeta": 2776.1, "quadruple_zeta": 2768.9}, "triple_over_quadruple_in_%": 0.3}, {"distance_Å": 1.0, "r²SCAN_eV": {"double_zeta": 325.1, "triple_zeta": 318.3, "quadruple_zeta": 314.8}, "triple_over_quadruple_in_%": 1.1}, {"distance_Å": 1.5, "r²SCAN_eV": {"double_zeta": 32.8, "triple_zeta": 31.69, "quadruple_zeta": 31.34}, "triple_over_quadruple_in_%": 1.1}, {"distance_Å": 1.8, "r²SCAN_eV": {"double_zeta": 7.053, "triple_zeta": 6.699, "quadruple_zeta": 6.629}, "triple_over_quadruple_in_%": 1.1}], "against_VASP": {"about": "How close VASP's PAW files can come. These are other runs than those above: r²SCAN without spin and with Fermi smearing of 0.3 eV, for the pair and its atoms, so that both codes treat spin and occupations alike. The values are free energies. VASP had its PBE-made files, a cubic box of 11 Å and the stated cutoff. Its error is against PySCF with all electrons, and includes those of its frozen cores, its overlapping spheres, its cutoff and its box, and that of PySCF's basis. The box's reached 3.5% in tests with Cs, at 3 eV. VASP's error is given as a percentage only where the all-electron repulsion is over 3 eV. A null is a run that didn't converge or finish, as VASP's may not where its spheres overlap far.", "values": [{"distance_Å": 1.2, "all_electrons_eV": 120.5, "VASP_eV": {"Re and Au at 400 eV": 54.9, "Re_pv and Au at 400 eV": 89.88, "Re_sv_GW and Au_sv_GW at 900 eV": 132.2}, "error_in_%": {"Re and Au at 400 eV": -54.4, "Re_pv and Au at 400 eV": -25.4, "Re_sv_GW and Au_sv_GW at 900 eV": 9.7}}, {"distance_Å": 1.3, "all_electrons_eV": 74.93, "VASP_eV": {"Re and Au at 400 eV": 37.4, "Re_pv and Au at 400 eV": 60.45, "Re_sv_GW and Au_sv_GW at 900 eV": 81.7}, "error_in_%": {"Re and Au at 400 eV": -50.1, "Re_pv and Au at 400 eV": -19.3, "Re_sv_GW and Au_sv_GW at 900 eV": 9.0}}, {"distance_Å": 1.4, "all_electrons_eV": 46.39, "VASP_eV": {"Re and Au at 400 eV": 26.08, "Re_pv and Au at 400 eV": 40.62, "Re_sv_GW and Au_sv_GW at 900 eV": 49.74}, "error_in_%": {"Re and Au at 400 eV": -43.8, "Re_pv and Au at 400 eV": -12.4, "Re_sv_GW and Au_sv_GW at 900 eV": 7.2}}, {"distance_Å": 1.5, "all_electrons_eV": 28.33, "VASP_eV": {"Re and Au at 400 eV": 18.16, "Re_pv and Au at 400 eV": 26.75, "Re_sv_GW and Au_sv_GW at 900 eV": 29.87}, "error_in_%": {"Re and Au at 400 eV": -35.9, "Re_pv and Au at 400 eV": -5.6, "Re_sv_GW and Au_sv_GW at 900 eV": 5.4}}, {"distance_Å": 1.6, "all_electrons_eV": 16.76, "VASP_eV": {"Re and Au at 400 eV": 11.98, "Re_pv and Au at 400 eV": 16.8, "Re_sv_GW and Au_sv_GW at 900 eV": 17.48}, "error_in_%": {"Re and Au at 400 eV": -28.5, "Re_pv and Au at 400 eV": 0.3, "Re_sv_GW and Au_sv_GW at 900 eV": 4.3}}, {"distance_Å": 1.8, "all_electrons_eV": 4.369, "VASP_eV": {"Re and Au at 400 eV": 3.377, "Re_pv and Au at 400 eV": 4.81, "Re_sv_GW and Au_sv_GW at 900 eV": 4.568}, "error_in_%": {"Re and Au at 400 eV": -22.7, "Re_pv and Au at 400 eV": 10.1, "Re_sv_GW and Au_sv_GW at 900 eV": 4.5}}, {"distance_Å": 2.0, "all_electrons_eV": -0.786, "VASP_eV": {"Re and Au at 400 eV": -0.969, "Re_pv and Au at 400 eV": -0.58, "Re_sv_GW and Au_sv_GW at 900 eV": -0.714}}, {"distance_Å": 2.2, "all_electrons_eV": -2.674, "VASP_eV": {"Re and Au at 400 eV": -2.674, "Re_pv and Au at 400 eV": -2.585, "Re_sv_GW and Au_sv_GW at 900 eV": -2.628}}, {"distance_Å": 2.4, "all_electrons_eV": -3.084, "VASP_eV": {"Re and Au at 400 eV": -3.056, "Re_pv and Au at 400 eV": -3.034, "Re_sv_GW and Au_sv_GW at 900 eV": -3.04}}]}, "notes_on_the_results": {"doubts": ["At 1.8 Å a coupled-cluster amplitude is over 0.25, so one determinant describes the pair poorly, and MP2 and CCSD(T) are less sure there."]}, "run_times": ["a free atom's levels in PySCF, in r²SCAN and then Hartree–Fock, to choose its frozen core, 2 runs (1 atoms): 19 to 28 s each on 16 vCPUs (AMD EPYC).", "all-electron runs of a free atom in PySCF: a search of its configurations in r²SCAN, and then LDA, PBE0, ωB97M-V, Hartree–Fock, MP2 and CCSD(T), 2 runs (1 atoms): 161 to 216 s each on 16 vCPUs (AMD EPYC).", "all-electron runs of the pair at each distance in PySCF: a search of its configurations in r²SCAN, and then LDA, PBE0, ωB97M-V, Hartree–Fock, MP2 and CCSD(T) (2 atoms): 21,509 s on 32 vCPUs (AMD EPYC).", "a search of the pair's configurations, in all-electron Hartree–Fock in PySCF (2 atoms): 10,813 s on 32 vCPUs (Intel Xeon).", "all-electron runs of a free atom in PySCF, from each high-spin filling of its s and d orbitals: r²SCAN, LDA, PBE0, ωB97M-V, Hartree–Fock, MP2 and CCSD(T), 2 runs (1 atoms): 109 to 150 s each on 16 vCPUs (AMD EPYC).", "all-electron r²SCAN single points without spin in PySCF, of the pair and its atoms (2 atoms): 627 s on 16 vCPUs (AMD EPYC)."]}